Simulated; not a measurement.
{"formula": "La3CuSiSe7", "space_group": "P6_3", "property": "point defect", "of": {"defect": "Se vacancy", "site": ["Se", "6c", 0.1079, 0.5837, 0.7292]}, "method": {"name": "HSE06 supercell at one k-point, with the atoms held where r²SCAN+rVV10 left them after a search in PBEsol, and corrected for its size", "program": "VASP 6.6.1, with our DFT code for the band gap and the permittivities, and pydefect 0.10.1 for the correction", "known_error": "Seven anion vacancies' levels were 0.5 eV from measured ones on average."}, "notes": ["Only the nearest neighbours are listed, so longer bonds may be left out.", "The remaining notes are on the crystal's structure and ground state.", "r²SCAN+rVV10 puts Cu's and Ag's filled d levels too high, so such a compound's gap is typically 0.6 to 1.1 eV too narrow, and can close."], "caution": "Some of these results are doubtful; see the notes after them.", "structure": {"cell": {"a": 10.713, "c": 6.099}, "sites": [["La", "6c", 0.1281, 0.3565, 0], ["Cu", "2a", 0, 0, 0.4748], ["Si", "2b", "1/3", "2/3", 0.5874], ["Se", "2b", "1/3", "2/3", 0.2191], ["Se", "6c", 0.0899, 0.2516, 0.4855], ["Se", "6c", 0.1079, 0.5837, 0.7292]], "relaxed_in": "r²SCAN+rVV10", "starting_structure": "a calculated one from the Materials Project"}, "values": {"host_band_gap_eV": 2.27, "stable_charges": [2, 0], "further_charges_may_be_stable": true, "transition_levels": [{"charges": "+2/0", "above_valence_band_eV": 0.94, "below_conduction_band_eV": 1.34}]}, "ground_state": {"method": "r²SCAN+rVV10", "program": "our DFT code", "energy_above_hull_meV_per_atom": 0, "magnetic_order": "none"}, "notes_on_the_results": {"notes": ["Charges from +2 to 0 were calculated, in a supercell of 48 atoms whose images lie 10.7 Å apart. There, at one mean-value k-point, away from Γ, VASP relaxed eight defect structures with PBEsol, and then, with r²SCAN+rVV10, the best at each charge that the defect held. A relaxation stops, often at its first step in the second functional, once it is predicted to gain under 4 meV more in the first or 8 meV in the second, and that gain is counted. One that runs out of steps may have up to 50 meV left. The size correction (after Kumagai and Oba) uses a static permittivity of 14.6 to 15.7 by axis. Of three sites it is on the one that is lowest at a charge of +2, by 0.51 and 0.65 eV in PBEsol. Its other charges were started only there, and on another site its levels may differ.", "VASP then ran HSE06 on three of the defect's structures and on the perfect cell, with the atoms held. Those are the states that were stable in r²SCAN or might become so, and the hybrid hasn't tested any other charge. The valence-band top is the perfect cell's highest level, moved by r²SCAN's step from its k-point to the true top, and the gap of 2.3 eV is HSE06's by our DFT code.", "As the Fermi level rises through the gap, the defect's charge goes from +2 to 0. (+2/0) lies 0.94 eV above the valence-band top and 1.34 eV below the conduction-band bottom. It takes more than one electron at once (negative U), and there the charge +1 lies 0.26 eV higher. No negative state was found to be stable in the gap.", "Counting from the valence-band top, the study from r²SCAN+rVV10's energies, in the same gap, has (+2/0) at 0.80 eV.", "At a charge of +2, one Si atom nearby moves 1.3 Å away from the site, and then has 4 Se at 2.22 to 2.48 Å. At a charge of 0, its nearest Si (at first 2.29 Å away) moves about 0.35 Å inwards.", "Much of the conduction-band bottom lies on La, whose 4f levels r²SCAN+rVV10 misplaces, so the defect's levels are less sure than usual. No run was made at a negative charge, since the search stops where PBEsol shows no level of the defect's own for more electrons, so such a state isn't ruled out."]}, "run_times": {"this_property": ["Our DFT code, r²SCAN single point (24 atoms, 36 k-points): 43 s on 4 vCPUs (AMD EPYC).", "Our DFT code, r²SCAN single point (24 atoms, 96 k-points): 17 s on 16 vCPUs (AMD EPYC).", "Our DFT code, r²SCAN single point with band energies, 2 runs (24 atoms, 36 k-points): 35 s (bands at 37 k-points) and 36 s (bands at 27 k-points) on 16 vCPUs (AMD EPYC).", "Our DFT code, HSE06 single point with band energies (24 atoms, 36 k-points, bands at 3 k-points): 6.8 min on 32 vCPUs (AMD EPYC).", "Our DFT code, r²SCAN single point with band energies (24 atoms, 45 k-points, bands at 4 k-points): 44 s on 4 vCPUs (AMD EPYC).", "Our DFT code, r²SCAN DFPT Γ-point phonons, permittivity and Born charges with their ground state (24 atoms, 45 k-points, further k-points of its own for the field's response): 3.4 min on 16 vCPUs (AMD EPYC).", "pydefect, finite-size charge corrections, 10 runs: 2 to 3 s each on 4 vCPUs, summing to 26 s.", "Its runs, timed or not, include those on the perfect crystal, and the semilocal search for the defect's structures."]}}